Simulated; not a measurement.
{"material": "amorphous SiO₂/largely crystalline HfO₂ with an oxide layer of 75% Ra and 25% Dy", "family": "dipole layers between amorphous silica and largely crystalline hafnia", "design": {"dopant": "Ra", "codopant": "Dy", "share": 25}, "added_cations_1e14_per_cm2": {"Dy": 1.81, "Ra": 5.44}, "method": "Learned potentials made this structure. NEP89 quenched the two films, and PET-MAD relaxed them, and then, with every mass set to 25 u, melted the middle of the stack at 5000 K, held it at 3200 K for 4.5 ps, cooled it to 1400 K in 9 ps and then to 100 K, and relaxed it. r²SCAN in our DFT code at 500 eV (PAW, Γ point, dipole correction) then relaxed it for up to 12 steps, towards 0.12 eV/Å. Atoms tagged 0 stayed where the potentials put them, and those tagged 2 moved as one body. The undoped stacks' and crystalline oxides' values were calculated beforehand in our DFT code, with the same PAW files. A threshold shift is the vacuum step of a blank, which is the same stack with a layer of HfO₂, less this stack's. The learned potential is poor for open 4f shells, so it melted Y in place of Dy, and only the DFT relaxation tells the two apart. There Dy is trivalent, with its 4f electrons held in the core, so their levels are left out of the gap.", "check_against_measurements": "This method missed its check: for six elements, differences between mean shifts were 0.32 V off, where 0.25 was allowed and predicting no change gives 0.44. That supports a large change's direction, and not its size. The other quantities are unchecked. Measured with Dy alone, in other stacks: about −0.25 V from a 1 nm cap, of which an unknown share reached the interface (Van Elshocht et al., Journal of Vacuum Science and Technology B 27, 209, 2009). No measured shift was compared for Ra.", "limits": "There is no silicon channel, gate metal or fixed charge, and the layer was put at the interface by hand. The potentials have no explicit long-range electrostatics. PET-MAD's energies favour large dipoles more than r²SCAN's do, so it probably exaggerates differences between layers. The slab's free faces can set its gap. The melt's height is fixed by an assumed volume for each oxide, which the added thickness mostly repeats.", "note": "This is one small glass. Its step scatters from glass to glass by 0.6 to 1.2 V, depending on the layer, so only the mean of many is a prediction. A state's shares are as our DFT code divides it among the atoms, and another division would give other shares.", "caution": "Some of these results are doubtful; see the notes after them.", "zero_of_the_shifts": "The blank only adds HfO₂ to HfO₂, which should shift nothing, yet its vacuum step lies 0.26 ± 0.05 V from that of the stack with no layer, for an unknown cause. So the zero of these shifts is unsure by about that much, and those from the blank were mostly more negative than the measured ones.", "threshold_shift_of_all_cells_V": {"mean": -1.025, "standard_error": 0.08, "cells": 124, "mean_from_the_stack_with_no_layer": -0.768}, "r2SCAN": {"vacuum_step_hafnia_less_silica_eV": -1.026, "slab_gap_eV": 3.846, "highest_filled_state_shares": {"O": 0.94, "Si": 0.01, "Hf": 0.03, "Ra": 0.02, "Dy": 0.01}, "lowest_empty_state_shares": {"O": 0.52, "Si": 0.01, "Hf": 0.29, "Ra": 0.18, "Dy": 0.01}, "threshold_shift_V": 0.019, "largest_force_left_eV_per_angstrom": 0.089, "dopants": {"Dy": {"effective_coordination_number": 4.38, "oxygen_bond_angstrom": 2.192, "share_of_its_oxygens_on_Si": 0.44, "share_of_its_oxygens_on_Hf": 0.67}, "Ra": {"effective_coordination_number": 6.48, "oxygen_bond_angstrom": 2.827, "share_of_its_oxygens_on_Si": 0.33, "share_of_its_oxygens_on_Hf": 0.7}}, "Si_O_Si_bridges": 45, "oxygens_on_one_Si": 7, "O_O_bonds": 0}, "structure_from_the_learned_potentials": {"cell_angstrom": [10.5, 10.5, 30.0], "elements": "O Si O Si O O O O O O Si O Si O O O O Si O Si O O O Si O O Si O O O O Si Si Si O O Si O Si O O O O O O O Si Si Si O Si O Si Si O Si O O O O Si O Si Si O O O O O O Si O O Hf O O Hf Hf Hf Hf O Hf O O Hf O Hf Hf Hf Hf O Hf O O O Hf O O Hf Hf O O O O O O O O O O O Hf Hf O O O O O Hf O Hf Hf O Hf Hf O O O Hf O O O O O O O Hf O O O O O O O O Ra Ra O O O Ra Ra O Dy O Ra O O Ra O Dy", "tags": "01110011101001001010010001100110000011100011000111010000011110111111101121121222211212222111122112211222212212121121222121121112222112111112121111111111111111111", "positions_angstrom": [[3.092, 1.121, 7.678], [5.746, 2.306, 11.952], [5.445, 5.659, 9.701], [5.877, 9.865, 10.749], [2.183, 6.984, 5.886], [3.866, 6.94, 7.927], [1.912, 2.104, 9.783], [0.396, 6.495, 10.673], [4.22, 2.403, 11.151], [9.058, 6.115, 8.596], [2.79, 9.703, 10.686], [5.565, 9.463, 7.519], [1.804, 0.98, 8.643], [8.901, 10.46, 12.232], [3.583, 2.873, 5.864], [0.832, 9.074, 6.525], [10.409, 4.281, 9.388], [8.568, 6.41, 7.085], [1.907, 10.024, 9.38], [7.041, 9.083, 8.081], [3.903, 4.361, 8.161], [8.125, 7.942, 13.19], [1.005, 6.893, 8.198], [4.42, 4.039, 6.646], [9.868, 6.897, 6.196], [6.058, 9.088, 12.202], [8.864, 1.596, 12.06], [9.535, 0.22, 5.517], [8.294, 2.97, 8.146], [2.872, 5.921, 10.215], [4.354, 9.576, 10.299], [8.001, 0.454, 6.05], [0.483, 0.132, 6.252], [3.167, 1.306, 6.073], [6.786, 10.088, 5.312], [8.024, 4.979, 6.463], [1.932, 6.741, 11.274], [2.03, 6.219, 12.769], [6.466, 5.092, 10.81], [7.524, 7.674, 7.327], [7.779, 2.079, 5.871], [0.487, 0.898, 7.698], [6.902, 9.132, 9.701], [10.345, 8.922, 14.019], [7.997, 10.326, 7.579], [5.934, 3.531, 6.853], [3.774, 6.914, 6.283], [8.971, 3.447, 9.551], [2.69, 2.021, 11.22], [5.25, 2.015, 13.505], [7.532, 3.424, 6.795], [5.542, 7.127, 13.828], [3.947, 5.738, 9.034], [5.308, 9.598, 5.922], [4.627, 8.132, 5.571], [0.841, 7.464, 6.674], [4.285, 0.281, 5.505], [9.259, 2.189, 10.564], [6.903, 6.439, 11.639], [1.933, 1.719, 14.436], [1.023, 2.686, 13.526], [4.343, 5.45, 5.819], [0.052, 5.928, 9.169], [6.574, 7.611, 12.724], [7.897, 4.458, 10.302], [8.016, 9.999, 14.717], [1.793, 3.011, 12.148], [2.291, 8.315, 11.322], [4.149, 1.97, 16.199], [1.712, 0.873, 5.44], [8.926, 9.402, 13.513], [5.878, 3.999, 11.813], [3.762, 3.154, 22.682], [5.882, 3.468, 15.06], [7.522, 4.496, 14.668], [8.962, 8.4, 24.636], [4.308, 8.099, 17.423], [10.259, 3.149, 24.264], [2.348, 8.401, 23.163], [5.011, 3.149, 24.266], [6.483, 10.149, 22.874], [6.74, 4.864, 18.606], [6.923, 1.807, 15.674], [9.011, 6.648, 22.678], [3.542, 10.335, 20.522], [8.962, 1.402, 24.636], [10.259, 6.648, 24.264], [10.26, 10.148, 24.265], [7.596, 1.399, 23.16], [1.767, 5.072, 19.026], [7.74, 8.375, 20.934], [3.959, 3.171, 20.631], [6.159, 0.915, 11.032], [9.011, 10.148, 22.679], [3.713, 8.402, 24.639], [9.01, 2.957, 20.483], [2.015, 10.247, 19.033], [3.713, 4.906, 24.64], [2.347, 4.902, 23.164], [9.05, 6.756, 20.536], [7.972, 3.24, 18.806], [0.903, 4.9, 24.686], [3.713, 1.402, 24.639], [8.962, 4.901, 24.637], [1.234, 6.651, 22.875], [5.522, 9.417, 16.411], [9.013, 3.15, 22.678], [6.156, 8.398, 24.684], [6.109, 4.014, 17.002], [6.484, 3.149, 22.875], [2.927, 3.094, 18.912], [5.01, 10.148, 24.265], [2.561, 3.118, 15.973], [8.094, 6.354, 18.79], [6.155, 1.399, 24.687], [0.298, 6.417, 19.541], [1.233, 3.15, 22.877], [1.234, 10.151, 22.876], [7.597, 4.899, 23.161], [2.374, 1.508, 20.997], [2.346, 1.401, 23.164], [1.164, 8.356, 19.528], [2.592, 8.542, 21.026], [7.596, 8.4, 23.161], [9.095, 9.99, 20.552], [10.121, 1.181, 19.966], [7.889, 1.296, 21.016], [3.762, 10.151, 22.68], [5.01, 6.649, 24.264], [6.483, 6.649, 22.874], [3.762, 6.652, 22.68], [8.168, 4.906, 20.992], [1.158, 1.85, 17.096], [0.904, 8.4, 24.688], [9.77, 9.113, 18.764], [4.871, 1.371, 20.474], [1.337, 1.767, 19.076], [3.966, 4.353, 14.96], [0.303, 3.603, 19.529], [0.904, 1.399, 24.688], [4.596, 9.337, 19.097], [6.155, 4.898, 24.686], [5.396, 4.404, 19.968], [5.621, 6.714, 17.816], [0.815, 3.934, 14.538], [4.993, 7.062, 20.539], [7.97, 7.935, 16.696], [10.014, 2.131, 13.146], [2.564, 0.439, 11.741], [1.88, 4.671, 17.104], [5.777, 1.291, 18.05], [9.364, 5.358, 12.944], [10.371, 8.477, 21.101], [5.977, 0.232, 14.638], [2.674, 4.85, 20.905], [1.567, 9.946, 15.513], [7.497, 2.285, 12.507], [2.644, 7.157, 18.628], [9.196, 3.029, 16.272], [3.177, 7.807, 15.809], [3.559, 6.332, 14.305]]}, "structure_after_r2SCAN": {"cell_angstrom": [10.5, 10.5, 30.0], "elements": "O Si O Si O O O O O O Si O Si O O O O Si O Si O O O Si O O Si O O O O Si Si Si O O Si O Si O O O O O O O Si Si Si O Si O Si Si O Si O O O O Si O Si Si O O O O O O Si O O Hf O O Hf Hf Hf Hf O Hf O O Hf O Hf Hf Hf Hf O Hf O O O Hf O O Hf Hf O O O O O O O O O O O Hf Hf O O O O O Hf O Hf Hf O Hf Hf O O O Hf O O O O O O O Hf O O O O O O O O Ra Ra O O O Ra Ra O Dy O Ra O O Ra O Dy", "tags": "01110011101001001010010001100110000011100011000111010000011110111111101121121222211212222111122112211222212212121121222121121112222112111112121111111111111111111", "positions_angstrom": [[3.092, 1.121, 7.678], [5.752, 2.282, 11.958], [5.469, 5.69, 9.65], [5.833, 9.813, 10.738], [2.183, 6.984, 5.886], [3.866, 6.94, 7.927], [1.911, 2.091, 9.79], [0.404, 6.475, 10.657], [4.24, 2.265, 11.115], [9.058, 6.115, 8.596], [2.787, 9.687, 10.624], [5.565, 9.463, 7.519], [1.804, 0.98, 8.643], [8.858, 10.518, 12.302], [3.583, 2.873, 5.864], [0.832, 9.074, 6.525], [10.414, 4.266, 9.347], [8.568, 6.41, 7.085], [1.875, 10.006, 9.335], [7.041, 9.083, 8.081], [3.903, 4.361, 8.161], [8.033, 7.942, 13.13], [1.005, 6.893, 8.198], [4.42, 4.039, 6.646], [9.868, 6.897, 6.196], [5.834, 8.856, 12.056], [8.847, 1.644, 12.075], [9.535, 0.22, 5.517], [8.294, 2.97, 8.146], [2.874, 5.862, 10.212], [4.331, 9.664, 10.161], [8.001, 0.454, 6.05], [0.483, 0.132, 6.252], [3.167, 1.306, 6.073], [6.786, 10.088, 5.312], [8.024, 4.979, 6.463], [1.944, 6.713, 11.254], [2.0, 6.226, 12.76], [6.462, 5.063, 10.766], [7.524, 7.674, 7.327], [7.779, 2.079, 5.871], [0.487, 0.898, 7.698], [6.904, 9.132, 9.688], [9.916, 9.103, 14.418], [7.997, 10.326, 7.579], [5.934, 3.531, 6.853], [3.774, 6.914, 6.283], [8.978, 3.432, 9.554], [2.697, 1.964, 11.229], [5.242, 2.14, 13.518], [7.532, 3.424, 6.795], [5.495, 7.002, 13.852], [3.947, 5.738, 9.034], [5.308, 9.598, 5.922], [4.627, 8.132, 5.571], [0.841, 7.464, 6.674], [4.285, 0.281, 5.505], [9.259, 2.166, 10.546], [6.893, 6.338, 11.67], [1.869, 1.72, 14.514], [1.029, 2.709, 13.552], [4.343, 5.45, 5.819], [0.053, 5.915, 9.16], [6.488, 7.527, 12.706], [7.912, 4.452, 10.284], [7.409, 9.961, 14.508], [1.864, 2.965, 12.19], [2.349, 8.269, 11.227], [4.06, 1.678, 16.277], [1.712, 0.873, 5.44], [8.62, 9.48, 13.576], [5.788, 3.961, 11.684], [3.687, 3.21, 22.63], [5.999, 3.587, 15.061], [7.575, 4.749, 14.822], [8.887, 8.457, 24.584], [4.19, 8.099, 17.424], [10.184, 3.206, 24.212], [2.273, 8.458, 23.112], [4.936, 3.206, 24.214], [6.408, 10.206, 22.822], [6.59, 4.893, 18.55], [6.911, 1.932, 15.683], [8.936, 6.705, 22.627], [3.46, 10.372, 20.443], [8.887, 1.459, 24.584], [10.184, 6.705, 24.212], [10.185, 10.205, 24.213], [7.521, 1.456, 23.109], [1.675, 5.129, 18.958], [7.647, 8.445, 20.881], [3.867, 3.215, 20.553], [6.189, 0.814, 11.164], [8.936, 10.205, 22.627], [3.638, 8.459, 24.588], [8.926, 3.014, 20.432], [1.925, 10.287, 19.002], [3.638, 4.963, 24.588], [2.272, 4.959, 23.113], [8.903, 6.797, 20.417], [7.898, 3.302, 18.768], [0.828, 4.956, 24.635], [3.638, 1.459, 24.587], [8.888, 4.958, 24.585], [1.159, 6.708, 22.824], [5.45, 9.339, 16.495], [8.938, 3.206, 22.626], [6.081, 8.455, 24.632], [5.913, 3.987, 17.019], [6.409, 3.206, 22.824], [2.824, 3.163, 18.834], [4.935, 10.205, 24.214], [2.613, 3.015, 16.053], [7.95, 6.406, 18.686], [6.08, 1.456, 24.635], [0.177, 6.451, 19.51], [1.159, 3.206, 22.825], [1.159, 10.208, 22.824], [7.522, 4.956, 23.109], [2.299, 1.577, 20.958], [2.271, 1.458, 23.113], [1.066, 8.378, 19.535], [2.507, 8.596, 21.0], [7.521, 8.457, 23.109], [9.034, 10.02, 20.512], [10.057, 1.246, 20.016], [7.784, 1.353, 20.949], [3.687, 10.207, 22.629], [4.935, 6.705, 24.213], [6.408, 6.706, 22.822], [3.688, 6.709, 22.628], [8.088, 4.967, 20.954], [1.061, 1.865, 17.112], [0.83, 8.456, 24.636], [9.751, 9.214, 18.763], [4.768, 1.422, 20.344], [1.248, 1.816, 19.08], [3.96, 4.276, 15.045], [0.188, 3.644, 19.44], [0.83, 1.456, 24.636], [4.512, 9.344, 19.096], [6.08, 4.955, 24.634], [5.323, 4.441, 19.98], [5.417, 6.638, 17.747], [0.821, 4.007, 14.484], [4.912, 7.08, 20.512], [7.57, 7.69, 16.186], [10.007, 2.234, 13.107], [2.525, 0.38, 11.709], [1.748, 4.666, 17.052], [6.121, 1.135, 18.192], [9.403, 5.376, 12.9], [10.287, 8.515, 21.097], [5.549, 0.439, 14.907], [2.574, 4.874, 20.859], [1.342, 9.96, 15.794], [7.489, 2.403, 12.45], [2.52, 7.149, 18.619], [9.355, 3.303, 16.39], [3.073, 7.821, 15.79], [3.464, 6.261, 14.378]]}, "notes_on_the_results": {"known_limit": "Where our DFT code holds a lanthanide's 4f shell in the core, it uses pslibrary's PAW files with an added f projector. That projector was set by agreement with VASP, so a repeat in VASP isn't wholly independent. "}, "run_times": ["melt and quench of 2 cells with the learned potential PET-MAD, 64 runs (161 atoms): 2,037 to 5,938 s each on 4 vCPUs (AMD EPYC, Intel Xeon).", "r²SCAN relaxation in our DFT code, 127 runs (161 atoms): 320 to 2,757 s each on 16 vCPUs (AMD EPYC, Intel Xeon).", "HSE06 single point in our DFT code, 4 runs (161 atoms): 553 to 1,303 s each on 16 vCPUs (AMD EPYC, Intel Xeon)."]}